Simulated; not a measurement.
{"formula": "SeF", "space_group": "P1", "property": "effective masses", "method": {"name": "r²SCAN+rVV10 without spin–orbit coupling or phonons, as the bare bands' conductivity masses, averaged over each edge's carriers at 300 K", "program": "The DFT code and BoltzTraP2 26.3.1", "known_error": "In our tests against HSE06 with spin–orbit coupling, r²SCAN's mean masses were 8% off for the electrons of 12 semiconductors and 13% off for the holes of nine, which were mostly too light."}, "notes": ["A carrier's mass is the harmonic mean over directions.", "The distance to the next band is the least at one k-point, among the states within 0.1 eV of the edge.", "Coordinates of k are in the reciprocal axes of the conventional cell.", "The remaining notes are on the crystal's structure and ground state.", "The gap of a halide in r²SCAN+rVV10 is typically 25 to 35% too narrow, by our tests."], "caution": "The crystal's structure or ground state is in some doubt; see the notes after the results.", "values": {"electron_mass_mₑ": 1.3, "electron_masses_by_direction_mₑ": {"at 6° from the normal to the bc plane": 0.72, "at 13° from [011]": 1.5, "at 21° from [01−1]": 4.2}, "electron_density_of_states_mass_mₑ": 2.3, "effective_density_of_conduction_states_at_300_K_per_cm3": 8.9e+19, "conduction_bottom_at": "near k = (0.45, −0.31, 0.52)", "distance_to_the_next_conduction_band_eV": 0.34, "hole_mass_mₑ": 1.7, "hole_masses_by_direction_mₑ": {"at 19° from a": 0.84, "at 19° from the normal to the ac plane": 2.0, "normal to the ab plane": 12}, "hole_density_of_states_mass_mₑ": 3.6, "effective_density_of_valence_states_at_300_K_per_cm3": 1.7e+20, "valence_top_at": "near k = (−0.39, 0.41, 0.04)", "distance_to_the_next_valence_band_eV": 0.38}, "structure": {"cell": {"a": 4.84, "b": 4.476, "c": 8.126, "alpha": 85.95, "beta": 69.21, "gamma": 83.68}, "sites": [["Se", "1a", 0, 0, 0], ["Se", "1a", 0.3044, 0.6452, 0.4569], ["Se", "1a", 0.4995, 0.6561, 0.6843], ["Se", "1a", 0.8798, 0.9794, 0.5654], ["F", "1a", -0.0437, 0.36, 0.8847], ["F", "1a", 0.3178, 0.1296, 0.0058], ["F", "1a", 0.7604, 0.1733, 0.1858], ["F", "1a", 1.0683, 0.7006, 0.1444]], "relaxed_in": "r²SCAN+rVV10", "starting_structure": "a calculated one from the Alexandria database"}, "ground_state": {"method": "r²SCAN+rVV10", "program": "dft", "energy_above_hull_meV_per_atom": 33, "magnetic_order": "none"}, "notes_on_the_results": {"notes": ["The remaining notes are on the crystal's structure and ground state.", "The crystal's relaxation moved far from the starting structure."]}, "run_times": {"this_property": ["r²SCAN+rVV10 single point with band energies, 5 runs (8 atoms, 72 k-points): from 11 s (bands at 270 k-points) to 16 s (bands at 320 k-points) on 16 vCPUs (AMD EPYC), summing to 71 s.", "r²SCAN+rVV10 single point with band energies (8 atoms, 72 k-points, bands at 2 k-points): 11 s on 4 vCPUs (AMD EPYC).", "BoltzTraP2, band interpolation and Boltzmann transport (8 atoms, 4 bands, 680 irreducible k-points): 12 s on 4 vCPUs (Intel Xeon).", "Together these used 20 vCPU-minutes."]}}